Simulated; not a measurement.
{"formula": "IrP3O9", "space_group": "P-1", "property": "large polarons", "method": {"name": "r²SCAN, by Fröhlich's model and Feynman's solution of it, from the band masses, the Born charges and the vibrations at Γ", "program": "dft", "known_error": "In our tests on six simple semiconductors and halides, the electrons' coupling lay within 20% of the value that follows from measurements in five (listed by Devreese, arXiv:cond-mat/0004497) and was half of it in CuCl (whose measured phonon we took from memory), and holes, edges of d or f bands and compounds of Pb, Bi or Po weren't tested."}, "notes": ["Spin–orbit coupling is left out. Where an edge is made of the levels of Ir, other than s levels, it can change that carrier's mass severalfold, and the other values change with the mass.", "Masses are in electron masses, at the polar phonons' energy from each band edge, and α is the Fröhlich coupling. The model leaves out short-range forces, which can trap a carrier whatever its α.", "Here k is in the reciprocal vectors of the cell that is given.", "The remaining notes are on the crystal's structure and ground state.", "In our tests on compounds of Rh, Ir, Pd, Pt or Au with oxygen or a halogen, the gap in r²SCAN was typically 30 to 50% narrower than HSE06's, which may itself be too wide.", "With spin–orbit coupling a gap in r²SCAN is usually too narrow, so it needn't be nearer the real one than the gap without."], "structure": {"cell": {"a": 5.012, "b": 7.053, "c": 10.382, "alpha": 98.48, "beta": 92.13, "gamma": 92.15}, "sites": [["Ir", "1a", 0, 0, 0], ["Ir", "1g", 0, 0.5, 0.5], ["P", "2i", 0.2363, 0.3076, 0.2303], ["P", "2i", 0.4767, 0.0478, 0.8202], ["P", "2i", 0.4997, 0.3349, 0.6411], ["O", "2i", 0.0858, 0.2925, 0.3505], ["O", "2i", 0.0904, 0.2688, 0.1003], ["O", "2i", 0.1873, 0.0789, 0.8429], ["O", "2i", 0.2042, 0.3538, 0.6254], ["O", "2i", 0.3297, 0.8779, 0.0689], ["O", "2i", 0.3385, 0.6613, 0.4769], ["O", "2i", 0.3807, 0.5133, 0.2387], ["O", "2i", 0.452, 0.8608, 0.3062], ["O", "2i", 0.485, 0.1721, 0.2305]], "relaxed_in": "r²SCAN", "starting_structure": "a calculated one from the Materials Project"}, "values": {"electron_frohlich_coupling": 2.76, "electron_polaron_binding_meV": 278, "electron_polaron_mass_m_e": 4.3, "hole_frohlich_coupling": 4.74, "hole_polaron_binding_meV": null, "hole_polaron_mass_m_e": null, "mean_longitudinal_polar_phonon_meV": 97}, "ground_state": {"method": "r²SCAN", "program": "dft", "energy_above_hull_meV_per_atom": 0, "magnetic_order": "none"}, "notes_on_the_results": {"notes": ["ε∞ is 2.78 and ε₀ is 4.52, and 1/ε∞ − 1/ε₀, as a mean over directions, is 0.140. The longitudinal polar modes that screen most lie between 43 and 157 meV. One mean stands for them only roughly.", "Electrons, at the zone-boundary point k = (0, 0.5, −0.5): the conductivity mass is 2.3, and α uses ⟨√m⟩² = 2.5. Summed over the polar modes, α is 2.76, and with a mean phonon of 97 meV the length √(ħ/2mω) is 4.0 Å. The polaron is bound by 278 meV, and its mass is 4.3. By direction and band, the masses run from about 1.4 to 5.2 or more, so one mass stands for them only roughly. So heavy a carrier, with so short a length, may really be a small polaron, which this model doesn't describe. Another valley at the zone-boundary point k = (0.5, −0.5, 0.5), 0.09 eV further from the gap, is left out.", "Holes, at the zone-boundary point k = (0.5, −0.5, 0.5): the conductivity mass is 3.7, and α uses ⟨√m⟩² = 7.6. Summed over the polar modes, α is 4.74, and with a mean phonon of 97 meV the length √(ħ/2mω) is 2.3 Å. The polaron is bound by 491 meV, and its mass is 51. With the band's anisotropy, the coupling is taken to add to the polaron's mass as α = 6.96 would in a round band. By direction and band, the masses run from about 1.6 to 43 or more, so one mass stands for them only roughly. The polaron's binding and mass count as no value, and α is rough, since the length is too short for a model that treats the crystal as a continuum. At the zone-boundary point k = (0, 0.5, −0.5) the valence bands are within 0.04 eV of this edge, which a parabola with that conductivity mass wouldn't be, so the holes' values are rough."]}, "run_times": {"this_property": ["r²SCAN DFPT Γ-point phonons, permittivity and Born charges with their ground state (26 atoms, 48 k-points, further k-points of its own for the field's response): 98 s on 16 vCPUs (AMD EPYC).", "r²SCAN single point with band energies, 5 runs (26 atoms, 30 k-points): from 10 s (bands at 38 k-points) to 28 s (bands at 189 k-points) on 16 vCPUs (AMD EPYC), summing to 80 s.", "Together these used 47 vCPU-minutes."]}}